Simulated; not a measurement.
{"formula": "K2Mg(CO3)2", "space_group": "R-3m", "property": "relaxed structure and ground state", "method": {"name": "r²SCANh", "program": "dft", "in_general": "The crystal is relaxed with density functional theory in a plane-wave PAW code, using r²SCANh, a hybrid of r²SCAN with a tenth of exact exchange, with spin. DFT starts from a learned potential's guess (PET-MAD or PET-OMat) where that lies near the starting structure, and from the starting structure too where the guess goes far. A few collinear magnetic orders are tried wherever a moment survives, and the relaxation keeps the starting symmetry unless such an order lowers it. All this is at 0 K, for perfectly ordered crystals, without zero-point energy, spin–orbit coupling, a Hubbard U or long-range dispersion forces. Here r²SCAN relaxes each crystal first and searches its magnetic orders. r²SCANh then relaxes it again on a coarser k-mesh, and its energy is corrected to the usual mesh by the change that r²SCAN shows between the two. That leaves an error of about 2 meV per atom in an insulator, and up to 20 in a metal. Where both functionals give a crystal no moments and a gap of over 0.15 eV, and r²SCAN shows that the coarser mesh displaces its structure, that is corrected in the same way."}, "structure": {"cell": {"a": 5.139, "c": 17.194}, "sites": [["K", "6c", 0, 0, 0.2101], ["Mg", "3a", 0, 0, 0], ["C", "6c", 0, 0, 0.4038], ["O", "18h", 0.1442, 0.8558, 0.5949]], "relaxed_in": "r²SCANh", "starting_structure": "a calculated one from the Materials Project", "before_relaxation": {"space_group": "R-3m", "cell": {"a": 5.16, "c": 17.102}, "sites": [["K", "6c", 0, 0, 0.2105], ["Mg", "3a", 0, 0, 0], ["C", "6c", 0, 0, 0.4041], ["O", "18h", 0.1446, 0.8554, 0.5947]]}}, "values": {"volume_Å3_per_atom": 11.92, "density_g_per_cm3": 2.82, "formation_energy_eV_per_atom": -2.07, "band_gap_eV": 5.96, "least_direct_gap_eV": 5.96, "magnetic_order": "none"}, "notes_on_the_results": {"notes": ["Relaxed K₂Mg(CO₃)₂: space group R-3m, 11 atoms in the primitive cell, 11.92 Å³ per atom, 2.82 g/cm³", "Neighbours: K has 9 O (6 at 2.73 and 3 at 2.91 Å), 4 C (3 at 3.10 and 1 at 3.33 Å) and 3 K at 3.32 Å [3 more C at 3.82 Å]. Mg has 6 O at 2.09 Å [MgO₆ octahedron]. C has 3 O at 1.28 Å and 4 K (3 at 3.10 and 1 at 3.33 Å). O has 1 C at 1.28 Å, 1 Mg at 2.09 Å and 3 K (2 at 2.73 and 1 at 2.91 Å). The shortest K–Mg distance is 3.61 Å.", "Formation energy: −2.070 eV per atom, from bcc K (space group Im-3m), hcp Mg (space group P6_3/mmc), graphite (space group P6_3/mmc) and O₂ molecules.", "Magnetism: no moments.", "r²SCAN had relaxed the crystal to 11.98 Å³ per atom.", "Band gap (r²SCANh): 5.96 eV, direct, at Γ. On this structure r²SCAN's gap is 4.94 eV, and direct."]}, "run_times": {"this_calculation": ["r²SCAN single point, 4 runs (11 atoms): from 4 s (25 k-points) to 8 s (320 k-points) on 4 vCPUs (AMD EPYC), summing to 27 s.", "r²SCAN relaxation (11 atoms, 108 k-points, 6 steps): 8 s on 4 vCPUs (AMD EPYC).", "r²SCANh relaxation (11 atoms, 25 k-points, 5 steps): 16 s on 16 vCPUs (Intel Xeon).", "r²SCAN single point with band energies, 2 runs (11 atoms, 108 k-points): 6 s (bands at 65 k-points) and 6 s (bands at 3 k-points) on 4 vCPUs (AMD EPYC).", "r²SCANh single point (11 atoms, 50 k-points): 7 s on 16 vCPUs (AMD EPYC).", "Together these used 9.3 vCPU-minutes."]}}